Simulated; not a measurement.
{"formula": "HfNbMn4", "space_group": "F-43m", "property": "Bader charges", "method": {"name": "r²SCAN, with Bader's analysis of the density", "program": "our DFT code", "known_error": "In our tests on over 100 crystals, our DFT code's and VASP's mean charges of an element differed by 0.01 e in the median, and by about 0.3 e at most, in perchlorates, where our DFT code's match a calculation with all the electrons."}, "notes": ["A Bader charge is not an oxidation state: in a salt it's usually smaller, and in an alloy it also counts how the atoms share the space.", "Our own script averages the atoms' charges, and gives any maximum of the density on a bond between two like atoms of a non-metal or metalloid to those atoms.", "Electrons between the atoms, as in an electride, count as an atom's unless the density has a maximum there.", "The values leave out spin–orbit coupling.", "The remaining notes are on the crystal's structure and ground state.", "r²SCAN can give a metal moments that are too large, or that the real one lacks, and can choose the wrong order.", "r²SCAN's large moments on Mn made several metals' volumes over 5% too large in our tests."], "caution": "The crystal's structure or ground state is in some doubt; see the notes after the results.", "structure": {"cell": {"a": 7.193}, "sites": [["Hf", "4a", 0, 0, 0], ["Nb", "4c", 0.25, 0.25, 0.25], ["Mn", "16e", 0.6252, 0.6252, 0.6252]], "relaxed_in": "r²SCAN", "starting_structure": "a calculated one from the Alexandria database"}, "values": {"mean_charges_e": {"Hf": 1.27, "Nb": 0.46, "Mn": -0.43}, "mean_basin_volumes_Å3": {"Hf": 15.2, "Nb": 17.8, "Mn": 15.0}}, "ground_state": {"method": "r²SCAN", "program": "our DFT code", "energy_above_hull_meV_per_atom": 38, "magnetic_order": "antiferromagnetic"}, "notes_on_the_results": {"notes": ["The remaining notes are on the crystal's structure and ground state.", "In its magnetic order, a distortion strains the crystal by up to 2.0% and shifts atoms by up to 0.09 Å, which is averaged out in the structure that is given."]}, "run_times": {"this_property": ["Our DFT code, r²SCAN single point with Bader charges (12 atoms, 500 k-points, spin-polarised): 2.2 min on 16 vCPUs (Intel Xeon)."]}}